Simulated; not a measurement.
{"formula": "TlPdScCl6", "space_group": "P312", "property": "refractive index and optical absorption", "method": {"name": "r²SCAN+rVV10 by independent particles, moved to HSE06's gap, without excitons, local fields, phonons or spin–orbit coupling", "program": "dft", "known_error": "We have no test on magnets, and in our tests on 54 other crystals with direct gaps over 1.2 eV, it missed the refractive index measured below the gap by 3% on average."}, "notes": ["In a magnet one shift for all transitions is crude, and those within an ion's own shell, which colour many such crystals, are missing. With Tl, spin–orbit coupling could lower the edge by anything from almost nothing to about 1.2 eV, and no value from this spectrum is corrected for that. If p, d or f levels of Tl form a band edge, spin–orbit coupling mixes them, which can brighten a weak or forbidden transition, though not one that parity forbids.", "Spin–orbit coupling, which is left out, may change the gap and this spectrum.", "The onsets share the error of HSE06's gap. In our one test on a magnet of a 4d or 5d metal HSE06's gap was about 2 eV wider than the measured one, and in 44 magnetic insulators of 3d metals it missed by 0.7 eV on average.", "The remaining notes are on the crystal's structure and ground state.", "Without a U, the gap in r²SCAN+rVV10 of a compound with moments on an open d shell can be several times too narrow.", "r²SCAN+rVV10 can choose the wrong magnetic order, or give one to a crystal that really has none."], "caution": "Some of these results are doubtful; see the notes after them.", "structure": {"cell": {"a": 6.458, "c": 6.982}, "sites": [["Tl", "1a", 0, 0, 0], ["Pd", "1d", "1/3", "2/3", 0.5], ["Sc", "1f", "2/3", "1/3", 0.5], ["Cl", "6l", 0.3682, 0.0033, 0.7059]], "relaxed_in": "r²SCAN+rVV10", "starting_structure": "a calculated one from the Alexandria database"}, "values": {"refractive_index_at_long_wavelengths": 1.94, "electronic_permittivity": 3.78, "refractive_index_at_589_nm": 2.05, "refractive_index_at_589_nm_by_polarisation": {"across c": 2.04, "along c": 2.05}, "birefringence_at_long_wavelengths": 0.004, "birefringence_at_589_nm": 0.023, "abbe_number": null, "onset_of_direct_absorption_at_1_per_μm_eV": 2.49, "onset_above_band_gap_eV": 0.1, "onset_of_direct_absorption_at_10_per_μm_eV": 3.31, "direct_absorption_at_589_nm_per_μm": 0, "efficiency_of_an_ideal_solar_cell_0.5_μm_thick_by_direct_absorption_percent": 8.4}, "ground_state": {"method": "r²SCAN+rVV10", "program": "dft", "energy_above_hull_meV_per_atom": 59, "magnetic_order": "antiferromagnetic"}, "notes_on_the_results": {"notes": ["Every transition is moved up by 1.08 eV, which makes the least direct gap 2.48 eV, as in HSE06. The band gap in HSE06 is 2.39 eV, and without phonons nothing is absorbed between the two.", "The transition across r²SCAN+rVV10's least direct gap is forbidden or nearly so: its Kane energy 2|p|²/m is under 0.01 eV. No transition at that point up to 3.0 eV higher has a mean Kane energy of 1 eV.", "The polarisations' onsets lie close together: their spread, from where one reaches 1 per μm to where all do, is 0.07 eV.", "Up to 9 eV, the mean ε₂, smoothed by 0.1 eV, has 6 peaks, of which the lowest in energy and the most prominent are 0.77 at 2.6 eV, 3.2 at 4.3 eV, 3.8 at 6.2 eV and 3.9 at 7.6 eV.", "The mean index rises by 0.2229 from 656 to 486 nm, for an Abbe number of 4.7, which doesn't count, since the crystal absorbs at or near those wavelengths.", "Sunlight (AM1.5G) offers 7.6 mA/cm² above the band gap of 2.39 eV, of which a film 500 nm thick on a mirror, with no reflection at its front, absorbs 4.4 by direct transitions. With only the radiative loss of a perfect absorber with that gap, a film's efficiency would be 8.4%.", "The order of its spins splits polarisations that the given structure makes alike, so the spread of the onsets is unsure, and the birefringence may owe something to that order."]}, "run_times": {"this_property": ["HSE06 single point with band energies (18 atoms, 18 k-points, bands at 7 k-points, spin-polarised): 1.9 min on 16 vCPUs (Intel Xeon).", "r²SCAN+rVV10 single point with independent-particle optics (18 atoms, 96 k-points, 194 bands, k·p interpolation between the k-points, spin-polarised): 8.1 min on 16 vCPUs (Intel Xeon).", "r²SCAN+rVV10 single point with independent-particle optics (18 atoms, 96 k-points, 1 k-point for the optics, 48 empty bands, spin-polarised): 75 s on 16 vCPUs (Intel Xeon).", "Together these used 3.0 vCPU-hours."]}}